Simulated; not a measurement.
{"material": "amorphous Si₄O₅N₂", "defect": "interstitial Co", "method": "These results are calculated by density functional theory, in the hybrid HSE06 unless a key names another functional. The film is modelled by 6 periodic cells, with no surface, which were chosen from 32 for a low energy, a wide gap and few dangling bonds. First learned NEP potentials quenched them from the melt at about 4 K/ps and a chosen density, with springs against gas molecules, and the learned PET-MAD-S 1.6 annealed those. r²SCAN then aged each by keeping whichever of over 100 local disturbances lowered it, and r²SCAN+rVV10 relaxed it to zero stress. Plain r²SCAN then relaxed its atoms once more. Each site is a random hollow of a cell. The film only relaxes about the defect, and isn't melted or annealed with it, so an impurity that was there during growth may be bonded otherwise. The search can move the defect by a bond or more, and to another place at each charge. Our plane-wave PAW DFT code relaxed each charge at fixed volume and spin, first in r²SCAN (500 eV) from distorted starts and from the neighbouring charges' structures, and then in HSE06 (450 eV) from the best of those, at the k-point (¼, ¼, ¼), with Γ too for the band edges. Spin–orbit coupling and zero-point motion are left out. Charged cells have Kumagai and Oba's correction, and vertical levels that of Gake et al., both in our own code, with the film's dielectric constants from perturbation theory in r²SCAN, at Γ in one to three of its cells.", "known_error": "In our tests, mostly on vacancies, H and main-group guests in oxides and nitrides, a site's thermodynamic level in HSE06 moved by 0.05 eV in VASP at the same structures (root mean square), by 0.2 in a cell four times as large, and by 0.2 with 60% more starts, which moved a mean of six sites by 0.1. Most hardly moved, and a few by 1 eV or more. Those starts moved HSE06's vertical levels by 0.4 eV, and formation energies in both HSE06 and r²SCAN by 0.2, apart from two sites in Si₃N₄. Where we compared them, HSE06's gaps of such cells lay from about 1.5 eV under measured ones (SiO₂ and AlN) to about 1 over (Nb₂O₅), so whether a level near an edge is in a real film's gap isn't settled.", "check_against_measurements": "We found no measured level of an identified defect in an amorphous nitride. In HSE06, eleven vertical levels in amorphous oxides were 0.9 eV from measured absorption, photoemission and detrapping energies (root mean square), which misses our bar of 0.6, though an absorption also has the attraction that these leave out. The error in a change was 1.2 eV, against 2.1 for predicting none. HSE06's thermodynamic levels in two silicate glasses failed against redox potentials in melts: under 80% of pairs were in order, and changes were worse than predicting none. A melt compensates each charge and these cells don't, and the errors follow the defect's charge, by about 1 eV for each unit.", "warnings": ["Some of these results are doubtful; see the notes after them."], "definitions": "A level is the Fermi level at which two relaxed charges are equal in energy, whatever barrier lies between them. A vertical level keeps the atoms of its first charge, and has no attraction between electron and hole. Each method's edges are its own highest filled and lowest empty levels of the same cell with nothing added. They can be tail states, and they and the film's own traps can lie on the miscoordinated atoms that a fast quench leaves. U is the level at which a charge gains an electron less that at which it loses one. It is given only at sites where every carrier is on or beside the defect, and the spin on the Co changes in both steps with no bond between anions made or broken, so its mean needn't be the difference of the mean levels. A carrier counts as spread if under about half of it lies in a sphere of 15 atoms' volume. So small a cell can't hold a shallow, hydrogen-like state. A state with no unpaired electron is spin-restricted. Each method has its own state of each charge, which is the lowest that it found, except that one with a spread carrier has to be 0.7 eV lower to count, and one with a carrier trapped elsewhere 0.5 eV. Charges that weren't tried can be lower, as the film itself can trap further carriers. A bond is any contact within 0.45 Å of the covalent radii's sum that no third atom bridges at over 80°. Formation energies have the Fermi level at the method's own valence edge, and exchange atoms with fcc Co. They leave out what the glass itself gained, where undoing the defect shows a gain. If the Co held all the change, its formal valence would be the charge. An atom's spin or share is that in its Voronoi cell.", "charges_tried": ["+2", "+1", "0"], "charges_left_out_as_too_large_for_the_cell": ["+4", "+3"], "site": "2 of 6", "place_angstrom": [3.99, 3.77, 0.06], "the_host_cells_atoms_by_number_of_bonds_in_r2scan": {"N": {"3": 20}, "O": {"2": 50}, "Si": {"4": 40}}, "structure_before_relaxing_made_from_the_r2scan_host": {"lattice_angstrom": [[11.634, -0.256, 0.171], [-0.246, 10.845, -0.217], [0.17, -0.221, 11.274]], "positions_angstrom": {"N1": [8.32, 10.47, 7.7], "N2": [6.98, 2.44, 10.48], "N3": [9.08, 9.71, 2.35], "N4": [3.96, 1.21, 9.97], "N5": [8.33, 8.08, 0.65], "N6": [2.62, 1.89, 1.25], "N7": [1.81, 10.09, 5.14], "N8": [1.41, 1.36, 3.61], "N9": [5.89, -0.08, 9.21], "N10": [10.74, 10.32, 4.77], "N11": [5.42, 3.19, 5.36], "N12": [10.48, 3.26, 8.0], "N13": [1.07, 9.55, 2.85], "N14": [8.21, -0.28, 4.99], "N15": [11.22, 9.08, 0.45], "N16": [10.86, 7.43, 2.22], "N17": [5.6, 4.95, 9.58], "N18": [10.18, 1.37, 3.58], "N19": [5.34, 3.08, 8.09], "N20": [-0.11, 7.8, 4.72], "O21": [5.24, 10.31, 4.9], "O22": [11.15, 0.43, 7.83], "O23": [4.52, 2.61, 2.85], "O24": [7.87, 3.74, 8.15], "O25": [1.38, 0.36, 10.49], "O26": [5.9, 7.86, 4.61], "O27": [11.75, 2.07, 5.91], "O28": [9.12, 4.36, 5.88], "O29": [1.71, 5.86, 5.17], "O30": [5.25, 1.02, 0.85], "O31": [6.88, 5.55, 5.53], "O32": [10.81, 0.75, 0.96], "O33": [8.95, 2.41, 1.3], "O34": [11.31, 6.09, 7.1], "O35": [4.63, 5.37, 6.89], "O36": [10.32, 8.5, 7.99], "O37": [0.43, 4.8, 9.52], "O38": [9.09, 1.88, 6.39], "O39": [10.16, 10.27, 9.82], "O40": [7.41, 8.49, 9.22], "O41": [11.44, 5.17, 3.67], "O42": [3.54, 6.33, 0.11], "O43": [1.93, 2.99, 10.53], "O44": [6.6, 1.35, 3.65], "O45": [4.68, 5.6, 4.21], "O46": [3.8, 8.44, 5.98], "O47": [1.3, 2.67, 8.06], "O48": [5.39, 4.92, 1.01], "O49": [9.62, 3.59, 10.44], "O50": [6.78, 3.88, 3.09], "O51": [9.83, 5.87, 9.06], "O52": [6.67, 6.44, 2.63], "O53": [2.02, 3.88, 3.31], "O54": [6.73, 1.18, 6.71], "O55": [2.93, 9.96, 7.92], "O56": [6.09, 7.11, 11.06], "O57": [4.26, 7.54, 2.4], "O58": [2.06, 6.27, 2.49], "O59": [3.76, 0.11, 2.95], "O60": [8.78, 6.82, 6.79], "O61": [7.9, 4.72, 0.89], "O62": [6.95, 9.66, 11.48], "O63": [6.14, 9.01, 7.02], "O64": [4.24, 1.04, 7.07], "O65": [9.13, 6.36, 4.19], "O66": [6.45, 9.67, 2.68], "O67": [0.09, 3.08, 1.82], "O68": [2.95, 4.62, 8.71], "O69": [2.01, 8.18, 0.84], "O70": [1.51, 8.06, 6.86], "Si71": [2.51, 9.27, 6.49], "Si72": [5.29, 8.89, 5.67], "Si73": [1.54, 2.6, 2.43], "Si74": [11.56, 1.11, 4.63], "Si75": [6.72, -0.16, 4.16], "Si76": [0.34, 9.4, 4.43], "Si77": [10.49, 4.37, 9.31], "Si78": [3.0, 7.06, 1.46], "Si79": [7.26, 8.17, 10.78], "Si80": [9.61, -0.23, 3.99], "Si81": [10.37, 1.9, 1.97], "Si82": [0.77, 6.97, 5.93], "Si83": [4.51, 4.57, 8.3], "Si84": [0.61, 8.67, 1.5], "Si85": [8.27, 3.31, 0.14], "Si86": [5.83, 2.75, 3.75], "Si87": [5.39, 4.93, 5.53], "Si88": [6.72, 4.99, 1.93], "Si89": [8.46, 5.8, 5.57], "Si90": [2.5, 1.51, 10.84], "Si91": [2.34, -0.09, 3.72], "Si92": [1.65, 3.8, 9.18], "Si93": [5.25, 5.72, 11.05], "Si94": [8.2, 0.55, 6.51], "Si95": [1.43, 5.33, 3.64], "Si96": [11.58, -0.48, 11.16], "Si97": [4.25, 0.28, 8.54], "Si98": [6.59, 3.53, 9.15], "Si99": [11.54, 2.0, 7.51], "Si100": [5.68, 1.1, 10.53], "Si101": [7.59, 9.44, 1.58], "Si102": [9.94, 10.1, 8.23], "Si103": [10.06, 6.89, 7.78], "Si104": [6.86, 9.72, 8.29], "Si105": [9.06, 3.33, 7.1], "Si106": [5.33, 6.9, 3.45], "Si107": [5.42, 2.12, 6.72], "Si108": [4.08, 1.36, 1.93], "Si109": [10.67, 6.61, 3.7], "Si110": [9.84, 8.48, 1.32], "Co111": [3.99, 3.77, 0.06]}}, "gap_in_hse06_ev": 5.33, "gap_in_r2scan_ev": 4.35, "levels": [{"charges": "+2/+1", "above_valence_edge_in_hse06_ev": 1.16, "below_conduction_edge_in_hse06_ev": 4.17, "above_valence_edge_in_r2scan_ev": 0.14}, {"charges": "+1/0", "above_valence_edge_in_hse06_ev": 1.91, "below_conduction_edge_in_hse06_ev": 3.41, "above_valence_edge_in_r2scan_ev": 1.24}], "vertical_levels": [{"from_charge": "+2", "to_charge": "+1", "above_valence_edge_in_hse06_ev": 2.38, "below_conduction_edge_in_hse06_ev": 2.95}, {"from_charge": "+1", "to_charge": "+2", "above_valence_edge_in_hse06_ev": -0.71, "below_conduction_edge_in_hse06_ev": 6.03, "notes_on_hse06": ["Here it lies within the valence band."]}, {"from_charge": "+1", "to_charge": "0", "above_valence_edge_in_hse06_ev": 4.87, "below_conduction_edge_in_hse06_ev": 0.46}, {"from_charge": "0", "to_charge": "+1", "above_valence_edge_in_hse06_ev": 0.37, "below_conduction_edge_in_hse06_ev": 4.96}], "u_by_charge_in_hse06_ev": {"+1": 0.76}, "states_in_hse06": [{"charge": "+2", "unpaired_electrons": 3, "carriers": "on or beside the defect", "lowest_of_the_charges_tried_at_fermi_levels": "below 1.16 eV", "formation_energy_in_r2scan_ev": 0.34, "correction_included_in_hse06_ev": 1.78, "bonds_of_the_added_Co": "O at 1.98, O at 2.02, O at 2.09, O at 2.15, O at 2.22 Å", "atoms_with_most_spin": [{"atom": "Co111", "spin": 2.76}], "other_minima": [{"uncorrected_energy_over_this_in_hse06_ev": 0.13, "unpaired_electrons": 3}], "unpaired_electrons_tried_in_either_method": [1, 3], "starts": {"HSE06": 2, "r²SCAN": 23}, "largest_force_ev_per_angstrom": 0.047, "relaxed_positions_of_atoms_that_moved_over_0.15_angstrom": {"O41": [11.49, 5.24, 3.54], "O45": [4.71, 5.51, 4.08], "O58": [2.35, 6.04, 2.46], "Co111": [3.75, 4.41, 2.4]}}, {"charge": "+1", "unpaired_electrons": 2, "carriers": "on or beside the defect", "lowest_of_the_charges_tried_at_fermi_levels": "above 1.16 eV and below 1.91 eV", "formation_energy_in_r2scan_ev": 0.48, "correction_included_in_hse06_ev": 0.46, "bonds_of_the_added_Co": "N at 1.83, O at 1.85 Å", "atoms_with_most_spin": [{"atom": "Co111", "spin": 2.05}], "other_minima": [{"uncorrected_energy_over_this_in_hse06_ev": 0.25, "unpaired_electrons": 2}], "unpaired_electrons_tried_in_either_method": [0, 2, 4], "starts": {"HSE06": 2, "r²SCAN": 16}, "largest_force_ev_per_angstrom": 0.033, "relaxed_positions_of_atoms_that_moved_over_0.15_angstrom": {"N2": [7.63, 3.14, 10.59], "N3": [9.02, 9.07, 2.85], "N4": [3.82, 0.55, 10.14], "N5": [8.11, 8.37, 0.69], "N7": [1.8, 9.97, 5.04], "N9": [5.77, -0.33, 8.98], "N10": [10.75, 10.21, 4.87], "N15": [11.06, 9.16, 0.53], "N16": [10.84, 7.27, 2.03], "N17": [5.73, 5.1, 9.6], "N18": [10.15, 1.11, 3.54], "N19": [5.63, 3.15, 8.21], "N20": [-0.07, 7.68, 4.57], "O24": [8.03, 4.08, 8.09], "O25": [1.1, 0.48, 10.67], "O28": [9.27, 4.36, 5.83], "O29": [1.73, 5.74, 5.07], "O31": [7.0, 5.61, 5.44], "O32": [10.22, 0.71, 0.88], "O33": [9.08, 2.84, 1.52], "O35": [4.84, 5.44, 6.91], "O36": [10.42, 8.53, 7.85], "O37": [0.77, 4.83, 9.35], "O38": [9.03, 1.94, 6.53], "O39": [10.05, 10.16, 9.76], "O41": [11.42, 5.05, 3.56], "O43": [2.26, 2.83, 10.33], "O47": [1.39, 2.61, 7.94], "O48": [5.64, 5.11, 1.08], "O49": [10.22, 4.03, 10.74], "O50": [6.81, 4.06, 3.11], "O51": [10.1, 5.99, 9.06], "O52": [6.73, 6.87, 2.6], "O55": [2.8, 10.0, 7.73], "O56": [5.99, 7.21, 11.16], "O61": [8.29, 5.23, 1.17], "O62": [6.1, 9.7, 11.15], "O63": [6.31, 8.83, 6.88], "O64": [4.2, 1.26, 7.22], "O67": [0.07, 2.84, 1.76], "O68": [3.16, 4.52, 8.56], "O69": [1.93, 8.1, 0.74], "O70": [1.55, 7.94, 6.72], "Si77": [10.81, 4.51, 9.31], "Si79": [7.01, 8.39, 10.82], "Si80": [9.59, -0.46, 4.11], "Si82": [0.8, 6.86, 5.8], "Si83": [4.72, 4.61, 8.31], "Si85": [8.75, 3.88, 0.3], "Si87": [5.53, 4.98, 5.54], "Si88": [6.94, 5.23, 2.0], "Si90": [2.47, 1.33, 10.89], "Si92": [1.88, 3.7, 9.04], "Si96": [11.3, -0.43, 11.2], "Si98": [6.88, 3.8, 9.22], "Si100": [5.42, 0.02, 10.66], "Si101": [7.5, 8.56, 2.29], "Si104": [6.88, 9.61, 8.18], "Si105": [9.17, 3.43, 7.14], "Si106": [5.2, 6.98, 3.45], "Si107": [5.5, 2.19, 6.83], "Si109": [10.69, 6.51, 3.55], "Co111": [6.48, 2.12, 0.24]}}, {"charge": "0", "unpaired_electrons": 3, "carriers": "on or beside the defect", "lowest_of_the_charges_tried_at_fermi_levels": "above 1.91 eV", "formation_energy_in_r2scan_ev": 1.72, "bonds_of_the_added_Co": "N at 1.92, O at 2.16, Si at 2.34 Å", "atoms_with_most_spin": [{"atom": "Co111", "spin": 2.66}, {"atom": "N2", "spin": 0.12, "from_the_added_atom_angstrom": 1.9, "bonds": "Si at 1.68, Si at 1.70, Co at 1.92 Å"}], "other_minima": [{"uncorrected_energy_over_this_in_hse06_ev": 0.16, "unpaired_electrons": 1}], "unpaired_electrons_tried_in_either_method": [1, 3], "starts": {"HSE06": 2, "r²SCAN": 24}, "largest_force_ev_per_angstrom": 0.02, "relaxed_positions_of_atoms_that_moved_over_0.15_angstrom": {"N2": [7.67, 3.23, 10.45], "N4": [3.67, 1.04, 9.93], "N9": [5.67, -0.22, 9.17], "N17": [5.72, 5.13, 9.49], "N19": [5.64, 3.16, 8.09], "O23": [4.84, 2.39, 2.4], "O24": [8.01, 4.15, 7.92], "O25": [1.1, 0.52, 10.53], "O28": [9.33, 4.37, 5.75], "O30": [4.62, 0.12, 0.78], "O31": [6.97, 5.42, 5.39], "O32": [10.47, 0.75, 0.97], "O33": [9.12, 2.8, 1.39], "O37": [0.73, 5.01, 9.22], "O39": [10.01, 10.17, 9.85], "O48": [5.7, 4.92, 0.86], "O49": [10.27, 4.08, 10.72], "O51": [9.97, 6.02, 9.03], "O55": [2.82, 9.99, 7.79], "O59": [3.72, 0.18, 3.21], "O61": [8.29, 5.15, 1.16], "O64": [4.2, 1.21, 7.1], "O68": [3.16, 4.46, 8.65], "Si77": [10.76, 4.59, 9.27], "Si83": [4.69, 4.58, 8.24], "Si85": [8.77, 3.88, 0.22], "Si88": [6.92, 5.14, 1.96], "Si90": [2.34, 1.51, 10.86], "Si93": [5.36, 5.81, 11.0], "Si96": [11.37, -0.44, 11.21], "Si97": [4.1, 0.29, 8.47], "Si98": [6.91, 3.85, 9.08], "Si100": [5.25, 0.68, 10.65], "Si105": [9.19, 3.45, 7.06], "Si108": [3.97, 1.08, 1.89], "Co111": [6.02, 2.87, 0.24]}}], "notes_on_the_results": {"warnings": ["HSE06 often shares a hole between two O in silica, as at five of our six sites of Al there, where spin resonance finds it on one."]}}